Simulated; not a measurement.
{"material": "amorphous La₆₁Hf₂₀Al₁₉ oxide", "family": "amorphous high-κ oxides", "design": {"base": "La", "second": "Hf", "second_percent": 20, "third": "Al", "third_percent": 19, "fourth": null, "fourth_percent": 0, "nitrogen": 0}, "nominal_atomic_percent": {"Al": 7.31, "Hf": 7.69, "La": 23.46, "O": 61.54}, "method": "One cell of this glass, which learned potentials quenched from the melt and DFT then relaxed. One cell's values scatter about the glass's. Springs kept the hot anions from pairing. So fast a quench leaves more disorder than a real glass has, and the composition may really crystallise or unmix. VASP then calculated the cells in r²SCAN+rVV10 at one k-point, without spin. A cell counts as relaxed if no force is over 0.15 eV/Å. A learned potential proposes how the ions follow a strain or a field, and directions in which it slides are pinned. That can leave one cell's modulus a fifth too high. The moduli are Voigt's averages, an upper bound. Neighbours are counted within 1.32 times the cation's usual distance to its three nearest anions, and their means are over the cations. The mean bond length averages each kind of bond's median. The formation energy is from the elements' crystals and molecules, whose runs had their own cutoff and k-meshes, with no correction. The electrons' responses are plain r²SCAN's. The spectrum is of independent electrons on a finer mesh, with the empty bands raised by HSE06's shift. Tauc's line is fitted where α is 30,000 to 200,000 per cm, and no gap is given where it ends well below the cells' lowest transitions. The index is at 633 nm, from ε∞ in a finite field, with that spectrum's dispersion.", "check_against_measurements": {"summary": "Against measurements on dense films and bulk glasses of oxides and oxynitrides, this method's mean error, and its root-mean-square error in a change, were: density 1% low and 5% (45 cases); Young's modulus 18% low and 21% (29 cases); index 1% high and 3% (34 cases); dielectric constant κ 3% low and 37% (76 cases); Tauc gap 13% low and 23% (31 cases, and 1 with no value). Over amorphous materials of all sorts, they were 1% high and 2% for 50 bond lengths, and 1% high and 13% for 53 coordination numbers. No formation energy or thermal conductivity was compared.", "properties": {"density": {"bar": "met", "least_change_taken_as_resolved": "12%"}, "Young's modulus": {"bar": "missed, with an error in a change of 21% (23% among films), against a bar of 11% and 64% for predicting no change", "least_change_taken_as_resolved": "26%"}, "refractive index": {"bar": "missed, with an error in a change of 4.1% among films, against a bar of 3.5% and 19% for predicting no change", "least_change_taken_as_resolved": "7%"}, "dielectric constant κ": {"bar": "missed, with an error in a change of 37% (45% among films), against a bar of 15% and 90% for predicting no change", "least_change_taken_as_resolved": "57%"}, "Tauc gap": {"bar": "missed, with an error in a change of 23%, against a bar of 9% and 39% for predicting no change", "least_change_taken_as_resolved": "26%"}, "mean bond length": {"bar": "missed, with an error in a change of 2.7% among films, against a bar of 2% and 22% for predicting no change", "least_change_taken_as_resolved": "4%"}, "mean coordination number": {"bar": "missed, with an error in a change of 13% (15% among films), against a bar of 10% and 69% for predicting no change", "least_change_taken_as_resolved": "17%"}}}, "known_limit": "In the comparison with measurements, five of nine films with much La or Zr had a calculated κ of 1.6 to 1.8 times the measured one, though two of LaLuO₃ had a third too little. So a rise in κ that comes from adding either may not be real.", "atoms_in_the_cell": {"Al": 8, "Hf": 7, "La": 24, "O": 62}, "density_g_per_cm3": 6.46, "youngs_modulus_gpa": 100.028, "mean_coordination": 6.154, "mean_bond_length_angstrom": 2.321, "formation_energy_ev_per_atom": -3.66, "static_dielectric_constant": 21.338, "refractive_index": 2.02, "tauc_gap_ev": 5.441, "bulk_modulus_gpa": 97.691, "shear_modulus_gpa": 37.623, "electronic_dielectric_constant": 3.969, "hse06_gap_between_levels_at_gamma_ev": 5.066, "failures": [], "structure_from_the_learned_potential": {"cubic_cell_side_angstrom": 11.444, "positions_angstrom": {"Al": [[7.416, 10.004, 6.28], [5.992, 3.145, 0.973], [3.421, 9.071, 4.175], [10.874, 2.998, 4.009], [1.786, 7.64, 8.585], [4.252, 0.906, 1.45], [3.063, 4.91, 7.573], [5.424, 11.121, 4.059]], "Hf": [[0.104, 5.074, 9.83], [11.388, 0.948, 10.091], [7.52, 6.082, 0.467], [0.366, 2.856, 6.774], [9.014, 3.176, 8.395], [4.563, 7.37, 6.237], [6.793, 8.11, 8.762]], "La": [[3.341, 10.257, 9.882], [2.85, 2.433, 9.513], [8.241, 0.481, 2.331], [1.824, 7.475, 0.907], [1.624, 5.899, 5.009], [7.588, 4.052, 4.125], [1.881, 3.638, 1.339], [7.856, 11.369, 9.786], [9.737, 6.028, 6.582], [9.832, 9.117, 0.254], [4.602, 5.985, 2.694], [10.283, 6.043, 2.33], [3.924, 2.823, 4.41], [4.338, 5.946, 10.33], [5.71, 9.214, 0.835], [5.73, 1.275, 7.153], [6.26, 4.812, 7.324], [1.001, 0.0, 1.956], [9.691, 0.415, 5.476], [7.593, 7.985, 4.031], [2.214, 10.993, 6.449], [11.227, 8.989, 4.131], [10.59, 9.141, 7.872], [9.625, 3.094, 0.454]], "O": [[9.297, 6.923, 0.254], [0.975, 1.522, 8.242], [7.649, 11.345, 7.366], [5.639, 0.611, 2.577], [7.903, 10.436, 0.61], [6.728, 7.118, 1.96], [0.531, 9.391, 1.074], [4.376, 0.507, 5.22], [0.491, 3.069, 10.602], [11.232, 3.558, 2.404], [2.052, 4.864, 9.175], [9.438, 1.746, 9.812], [6.103, 4.662, 0.05], [1.806, 0.555, 10.784], [7.877, 6.628, 7.951], [3.957, 10.799, 0.678], [0.352, 1.794, 4.971], [7.475, 2.136, 0.885], [4.594, 2.23, 0.314], [10.555, 10.631, 9.722], [4.367, 4.067, 8.567], [2.888, 1.566, 2.398], [6.034, 6.576, 5.008], [11.434, 7.49, 5.922], [7.082, 2.637, 8.517], [9.493, 8.301, 2.659], [3.427, 7.311, 4.272], [0.808, 7.009, 3.078], [2.753, 7.792, 10.067], [4.986, 9.512, 3.483], [8.936, 9.228, 5.84], [5.13, 6.907, 8.16], [10.322, 11.119, 3.274], [8.37, 4.719, 1.77], [5.614, 3.694, 2.685], [3.224, 5.283, 0.772], [5.936, 2.996, 5.61], [11.419, 10.524, 6.171], [0.386, 5.578, 0.333], [4.127, 5.274, 6.115], [1.997, 10.016, 3.832], [11.158, 4.31, 5.175], [2.565, 6.704, 7.296], [4.074, 7.725, 1.189], [2.727, 4.48, 3.41], [2.246, 3.588, 6.647], [9.462, 4.484, 9.993], [3.605, 9.187, 5.961], [8.455, 9.168, 9.208], [1.636, 9.389, 8.202], [7.078, 10.881, 4.716], [3.746, 0.585, 8.299], [6.424, 7.287, 10.628], [0.136, 7.036, 8.998], [8.839, 6.052, 4.359], [10.939, 4.297, 7.917], [5.755, 9.857, 9.798], [6.253, 8.819, 6.79], [9.976, 1.942, 7.121], [10.652, 0.887, 0.628], [8.383, 4.155, 6.615], [9.201, 2.339, 3.874]]}}, "structure_relaxed_by_dft": {"cubic_cell_side_angstrom": 11.418, "positions_angstrom": {"Al": [[7.414, 9.966, 6.258], [5.977, 3.128, 0.949], [3.416, 9.058, 4.167], [10.851, 2.985, 4.007], [1.788, 7.633, 8.571], [4.241, 0.895, 1.443], [3.055, 4.904, 7.563], [5.43, 11.092, 4.039]], "Hf": [[0.092, 5.08, 9.818], [11.368, 0.958, 10.07], [7.52, 6.059, 0.436], [0.353, 2.851, 6.761], [8.983, 3.19, 8.381], [4.549, 7.355, 6.208], [6.751, 8.109, 8.737]], "La": [[3.307, 10.249, 9.883], [2.844, 2.446, 9.484], [8.24, 0.465, 2.31], [1.827, 7.448, 0.914], [1.62, 5.886, 5.01], [7.573, 4.054, 4.118], [1.876, 3.607, 1.333], [7.862, 11.36, 9.762], [9.696, 6.028, 6.565], [9.824, 9.106, 0.249], [4.594, 5.952, 2.689], [10.253, 6.043, 2.325], [3.91, 2.809, 4.398], [4.339, 5.926, 10.305], [5.695, 9.182, 0.819], [5.723, 1.244, 7.134], [6.233, 4.805, 7.293], [1.008, 0.011, 1.954], [9.651, 0.42, 5.474], [7.559, 7.985, 4.005], [2.195, 10.982, 6.446], [11.192, 8.968, 4.143], [10.558, 9.109, 7.869], [9.608, 3.083, 0.463]], "O": [[9.294, 6.91, 0.231], [0.96, 1.506, 8.234], [7.668, 11.313, 7.329], [5.636, 0.597, 2.554], [7.869, 10.389, 0.605], [6.723, 7.084, 1.943], [0.562, 9.382, 1.038], [4.37, 0.499, 5.194], [0.49, 3.074, 10.578], [11.202, 3.535, 2.397], [2.043, 4.869, 9.163], [9.438, 1.758, 9.777], [6.107, 4.638, 0.022], [1.804, 0.582, 10.802], [7.853, 6.621, 7.937], [3.928, 10.755, 0.696], [0.377, 1.791, 4.962], [7.457, 2.116, 0.855], [4.567, 2.217, 0.3], [10.52, 10.619, 9.701], [4.361, 4.079, 8.562], [2.883, 1.556, 2.397], [6.032, 6.524, 4.995], [11.417, 7.47, 5.936], [7.061, 2.611, 8.499], [9.46, 8.305, 2.65], [3.423, 7.298, 4.27], [0.801, 7.002, 3.084], [2.757, 7.785, 10.049], [4.998, 9.476, 3.485], [8.924, 9.173, 5.824], [5.114, 6.898, 8.139], [10.292, 11.096, 3.279], [8.351, 4.705, 1.756], [5.595, 3.669, 2.66], [3.226, 5.245, 0.761], [5.922, 2.977, 5.596], [11.375, 10.508, 6.178], [0.389, 5.56, 0.35], [4.099, 5.251, 6.089], [1.991, 10.002, 3.815], [11.122, 4.296, 5.177], [2.564, 6.692, 7.283], [4.068, 7.687, 1.201], [2.706, 4.469, 3.406], [2.245, 3.559, 6.67], [9.419, 4.494, 9.985], [3.596, 9.175, 5.95], [8.432, 9.155, 9.17], [1.634, 9.378, 8.19], [7.084, 10.848, 4.691], [3.729, 0.598, 8.27], [6.412, 7.271, 10.594], [0.14, 7.037, 9.001], [8.829, 6.05, 4.337], [10.909, 4.297, 7.915], [5.727, 9.835, 9.752], [6.229, 8.803, 6.744], [9.946, 1.95, 7.108], [10.601, 0.873, 0.64], [8.361, 4.143, 6.592], [9.176, 2.339, 3.878]]}}, "run_times": ["melt and quench on the learned potential PET-MAD-S 1.6 (with VASP's single points, to correct its pressure), 6 runs (96 to 101 atoms): 3,676 to 7,385 s each on 4 vCPUs (AMD EPYC, Intel Xeon).", "r²SCAN+rVV10 relaxation in VASP, 6 runs (96 to 101 atoms): 611 to 2,107 s each on 16 vCPUs (AMD EPYC, Intel Xeon).", "r²SCAN response to a field in VASP, 4 runs (99 to 101 atoms): 2,845 to 3,979 s each on 16 vCPUs (AMD EPYC).", "r²SCAN+rVV10 force constants in VASP, 4 runs (99 to 101 atoms): 708 to 1,812 s each on 16 vCPUs (AMD EPYC, Intel Xeon).", "r²SCAN+rVV10 elastic constants in VASP, 6 runs (96 to 101 atoms): 1,359 to 4,608 s each on 16 vCPUs (AMD EPYC, Intel Xeon).", "HSE06 levels in VASP, 4 runs (99 to 101 atoms): 327 to 755 s each on 16 vCPUs (AMD EPYC, Intel Xeon).", "r²SCAN optical spectrum in VASP, 4 runs (99 to 101 atoms): 1,370 to 1,647 s each on 16 vCPUs (AMD EPYC)."]}